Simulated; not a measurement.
{"formula": "Cu2As", "space_group": "P4/nmm", "property": "plasma frequency and Fermi velocity", "method": {"name": "r²SCAN", "program": "The DFT code and BoltzTraP2 26.3.1", "known_error": "In our tests on 28 metals, its plasma frequencies missed the measured ones by 13% in the median and were mostly too high, most of all in the magnets Fe and FeSn, at 1.7 and 2.6 times the measured."}, "notes": ["BoltzTraP2 interpolated the bands from 224 irreducible k-points. The sums over the Fermi surface are at 300 K, without spin–orbit coupling. The plasma frequency is Drude's, unscreened. All electrons are taken to have one mean free path λ, which isn't calculated. Correlations that make electrons heavier are left out."], "structure": {"origin_choice": 2, "cell": {"a": 3.785, "c": 5.855}, "sites": [["Cu", "2a", 0.75, 0.25, 0], ["Cu", "2c", 0.25, 0.25, 0.3007], ["As", "2c", 0.25, 0.25, 0.7145]], "relaxed_in": "r²SCAN", "starting_structure": "a measured one from the Crystallography Open Database"}, "values": {"plasma_frequency_eV": 6.26, "rms_fermi_velocity_1e5_m_per_s": 8.11, "resistivity_times_mean_free_path_1e-16_ohm_m2": 10.5, "lowest_plasma_frequency_eV": 5.3, "highest_plasma_frequency_eV": 6.69, "resistivity_times_mean_free_path_along_best_axis_1e-16_ohm_m2": 9.48, "resistivity_times_mean_free_path_along_worst_axis_1e-16_ohm_m2": 13.3}, "ground_state": {"method": "r²SCAN", "program": "dft", "energy_above_hull_meV_per_atom": 16, "magnetic_order": "none"}, "notes_on_the_results": {"notes": ["The plasma frequency is 6.69 eV in the ab plane and 5.30 along c, with a root mean square of 6.26.", "The resistivity times λ is 9.48 × 10⁻¹⁶ Ω m² in the ab plane and 13.3 along c, with a harmonic mean of 10.5."]}, "run_times": {"this_property": ["r²SCAN single point with band energies, 3 runs (6 atoms, 512 k-points): from 13 s (bands at 100 k-points) to 19 s (bands at 320 k-points) on 4 vCPUs (AMD EPYC), summing to 48 s.", "BoltzTraP2, band interpolation and Boltzmann transport, 2 runs (6 atoms, 6 bands): 14 s (100 irreducible k-points) and 17 s (224 irreducible k-points) on 4 vCPUs (AMD EPYC).", "Together these used 5.3 vCPU-minutes."]}}